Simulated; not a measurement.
{"formula": "K2AgSbS4", "space_group": "Pnn2", "property": "point defect", "of": {"defect": "Si on Sb's site"}, "method": {"name": "HSE06 supercell at one k-point, with the atoms held where r²SCAN+rVV10 left them after a search in PBEsol, and corrected for its size", "program": "VASP 6.6.1, with our DFT code for the band gap and the permittivities, and pydefect 0.10.1 for the correction", "known_error": "Only two deep acceptors' levels were checked, which were 0.06 and 0.13 eV deeper than measured; it binds localised holes less deeply than our study in r²SCAN, by up to 2 eV in the widest gaps."}, "notes": ["Charges from +1 to −1 were calculated, in a supercell of 64 atoms whose images lie 12.9 Å apart. There, at one mean-value k-point, away from Γ, VASP relaxed nine defect structures with PBEsol, and then, with r²SCAN+rVV10, the best at each charge that the defect held. A relaxation stops, often at its first step in the second functional, once it is predicted to gain under 4 meV more in the first or 8 meV in the second, and that gain is counted. One that runs out of steps may have up to 50 meV left. The size correction (after Kumagai and Oba) uses a static permittivity of 8.4 to 8.9 by axis.", "VASP then ran HSE06 on three of the defect's structures and on the perfect cell, with the atoms held. Those are the states that were stable in r²SCAN or might become so, and the hybrid hasn't tested any other charge. The valence-band top is the perfect cell's highest level, moved by r²SCAN's step from its k-point to the true top, and the gap of 2.2 eV is HSE06's by our DFT code. These values leave out spin–orbit coupling, which hardly changes the ground state's gap.", "Only the nearest neighbours are listed, so longer bonds may be left out.", "The remaining notes are on the crystal's structure and ground state.", "r²SCAN+rVV10 puts Cu's and Ag's filled d levels too high, so such a compound's gap is typically 0.6 to 1.1 eV too narrow, and can close."], "caution": "Some of these results are doubtful; see the notes after them.", "structure": {"cell": {"a": 10.212, "b": 10.494, "c": 7.852}, "sites": [["K", "2a", 0, 0, 0], ["K", "2b", 0, 0.5, 0.3376], ["K", "4c", 0.2548, 0.2291, 0.4994], ["Ag", "2a", 0, 0, 0.5125], ["Ag", "2b", 0, 0.5, 0.7968], ["Sb", "4c", 0.2281, 0.7742, 0.5001], ["S", "4c", 0.0449, 0.7974, 0.3196], ["S", "4c", 0.075, 0.2783, 0.8438], ["S", "4c", 0.2145, 0.9486, 0.6881], ["S", "4c", 0.2182, 0.577, 0.64]], "relaxed_in": "r²SCAN+rVV10", "starting_structure": "a measured one from the Crystallography Open Database"}, "values": {"host_band_gap_eV": 2.2, "stable_charges": [0, -1], "further_charges_may_be_stable": true, "transition_levels": [{"charges": "0/-1", "above_valence_band_eV": null, "below_conduction_band_eV": null}]}, "ground_state": {"method": "r²SCAN+rVV10", "program": "our DFT code", "energy_above_hull_meV_per_atom": 2, "magnetic_order": "none"}, "notes_on_the_results": {"notes": ["As the Fermi level rises through the gap, the defect's charge goes from 0 to −1. (0/−1) isn't settled: at a charge of 0, the study in r²SCAN, with self-interaction taken out, traps its hole, and the hybrid binds it less than that study does, and by under 0.6 eV if at all, on a structure from that study. It isn't known whether the defect can turn positive.", "Counting from the valence-band top, the study from r²SCAN+rVV10's energies, in the same gap, has (0/−1) at 0.76 eV. That study's energy at a charge of 0 isn't plain r²SCAN's, whose self-interaction tends to spread a carrier. The trapped hole's energy is taken from its orbital, as calculated in the same structure without that carrier.", "At a charge of −1, it has 4 S at 2.15 Å, where Sb had 4 S at 2.35 Å.", "With self-interaction taken out, the study in r²SCAN traps a hole 0.76 eV from the valence-band top, at a charge of 0. Methods can differ by half an eV or more on such a carrier, even on one structure.", "These further numbers aren't settled. A state at a charge of 0 isn't counted, since a carrier is bound less than in r²SCAN with its self-interaction taken out. If it is counted, then by HSE06's own states, at 0 and −1, (0/−1) lies 0.33 eV above the valence-band top.", "No starting structure put a second hole into the first one's distortion, so a state with two may lie lower than any here, which would deepen its level or add one."]}, "run_times": {"this_property": ["Our DFT code, r²SCAN single point (32 atoms, 3×3×3 k-mesh): 34 s on 4 vCPUs (AMD EPYC).", "Our DFT code, r²SCAN single point (32 atoms, 54 k-points): 22 s on 16 vCPUs (AMD EPYC).", "Our DFT code, r²SCAN single point with band energies, 3 runs (32 atoms): from 17 s (36 k-points, bands at 4 k-points) to 43 s (3×3×3 k-mesh, bands at 47 k-points) on 16 vCPUs, summing to 85 s.", "Our DFT code, HSE06 single point with band energies (32 atoms, 12 k-points, bands at 2 k-points): 3.9 min on 32 vCPUs (Intel Xeon).", "Our DFT code, r²SCAN DFPT Γ-point phonons, permittivity and Born charges with their ground state (32 atoms, 24 k-points, further k-points of its own for the field's response): 3.7 min on 16 vCPUs (AMD EPYC).", "pydefect, finite-size charge corrections, 17 runs: 2 to 3 s each on 4 vCPUs, summing to 36 s.", "Its runs, timed or not, include those on the perfect crystal, and the semilocal search for the defect's structures."]}}